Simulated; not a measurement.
{"formula": "NbOIBr2", "space_group": "C2", "property": "effective masses", "method": {"name": "r²SCAN+rVV10 without spin–orbit coupling or phonons, as the bare bands' conductivity masses, averaged over each edge's carriers at 300 K", "program": "The DFT code and BoltzTraP2 26.3.1"}, "notes": ["A carrier's mass is the harmonic mean over directions.", "The distance to the next band is the least at one k-point, among the states within 0.1 eV of the edge.", "Spin–orbit coupling on its heavy atoms can change the masses markedly.", "Coordinates of k are in the reciprocal axes of the conventional cell.", "The remaining notes are on the crystal's structure and ground state.", "The gap of a halide in r²SCAN+rVV10 is typically 25 to 35% too narrow, by our tests."], "caution": "Some of these results are doubtful; see the notes after them.", "structure": {"cell": {"a": 13.586, "b": 3.889, "c": 11.761, "beta": 117.07}, "sites": [["Nb", "4c", 0.1156, 0, 0.1886], ["O", "4c", 0.1063, 0.5385, 0.1769], ["I", "4c", 0.0987, 0.044, 0.4045], ["Br", "4c", 0.1045, 0.0531, 0.9526], ["Br", "4c", 0.1837, 0.5468, 0.7273]], "relaxed_in": "r²SCAN+rVV10", "starting_structure": "a calculated one from the Open Quantum Materials Database"}, "values": {"electron_mass_mₑ": 5.2, "electron_masses_by_direction_mₑ": {"at 13° from c": 2.9, "along b": 6.6, "at 13° from the normal to the bc plane": 13}, "electron_density_of_states_mass_mₑ": 7.5, "effective_density_of_conduction_states_at_300_K_per_cm3": 5.1e+20, "conduction_bottom_at": "near k = (1, 0.11, 0)", "distance_to_the_next_conduction_band_eV": 0.07, "hole_mass_mₑ": 2.3, "hole_masses_by_direction_mₑ": {"along b": 0.96, "at 9° from the normal to the ab plane": 5.2, "at 9° from a": 14}, "hole_density_of_states_mass_mₑ": 3.0, "effective_density_of_valence_states_at_300_K_per_cm3": 1.3e+20, "valence_top_at": "zone-boundary point k = (1, 0, 0)", "distance_to_the_next_valence_band_eV": 0.07}, "ground_state": {"method": "r²SCAN+rVV10", "program": "dft", "energy_above_hull_meV_per_atom": 0, "magnetic_order": "none"}, "notes_on_the_results": {"on_the_method": {"known_error": "We have no test on bands as narrow as its electrons', whose masses depend strongly on the functional, and whose real carriers often hop as small polarons, while in our tests the holes' masses of nine semiconductors were 13% off HSE06's."}}, "run_times": {"this_property": ["r²SCAN+rVV10 single point with band energies, 5 runs (10 atoms, 36 k-points): from 9 s (bands at 273 k-points) to 39 s (bands at 320 k-points) on 16 vCPUs, summing to 1.8 min.", "r²SCAN+rVV10 single point with band energies, 2 runs (10 atoms, 36 k-points): 17 s (bands at 1 k-point) and 35 s (bands at 19 k-points) on 4 vCPUs (Intel Xeon).", "BoltzTraP2, band interpolation and Boltzmann transport (10 atoms, 5 bands, 581 irreducible k-points): 28 s on 4 vCPUs (Intel Xeon).", "Together these used 34 vCPU-minutes."]}}